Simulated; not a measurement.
{"formula": "Li4MgTeO6", "space_group": "C2", "property": "relaxed structure and formation energy", "method": {"name": "r²SCAN", "program": "dft", "known_error": "On oxides and halides in our tests, it missed measured formation enthalpies by 0.07 eV per atom and volumes by 1% on average. Its competing phases and elements may have used any of our builds. Put on one zero, their energies agreed within 0.13 meV per atom in nine of ten, but about one magnetic run in fifty ended in another state."}, "notes": ["A learned potential took the relaxation's first steps, and DFT finished it. No distortion of lower symmetry was looked for, except any that an order of spins or orbitals brings, so the crystal may be unstable against one.", "The values with spin–orbit coupling rest on a further run, with no atom moved. All the others leave it out.", "The hull is built from a list of measured and predicted phases of these elements, in the same method. Most of those were relaxed by a learned potential and then loosely by DFT, which in a few left the potential's cell as it was.", "A label such as Li1 counts that element's sites, in the structure's order.", "The formation energy is relative to bcc Li, hcp Mg, trigonal Te and O₂ molecules.", "Our list of phases has no other structure of this formula, so none was compared.", "The gap in r²SCAN is typically 20 to 30% too narrow, by our tests."], "values": {"formation_energy_eV_per_atom": -2.115, "energy_above_hull_meV_per_atom": 0, "cohesive_energy_eV_per_atom": 4.39, "band_gap_eV": 4.27, "gap_is_direct": false, "least_direct_gap_eV": 4.55, "density_g_per_cm3": 4.14, "volume_Å3_per_atom": 9.2, "magnetic_order": "none", "formation_energy_with_spin_orbit_eV_per_atom": -2.109, "band_gap_with_spin_orbit_eV": 4.28, "least_direct_gap_with_spin_orbit_eV": 4.56, "dimensions_of_bonding": 3, "is_polar": true, "nearest_neighbours_Å": {"Te–O": 1.92, "Mg–O": 2.06, "Li–O": 2.07}, "neighbours": {"Li1, Li2 and Li3": "6 O at 2.07 to 2.30 Å [LiO₆ octahedron, uneven bonds, angles 80 to 100°]", "Li4": "6 O (2 at 2.11, 2 at 2.13 and 2 at 2.15 Å) [LiO₆ octahedron, angles 81 to 96°]", "Mg": "6 O (2 at 2.06, 2 at 2.07 and 2 at 2.09 Å) [MgO₆ octahedron, angles 80 to 95°]", "Te": "6 O (2 at 1.92, 2 at 1.93 and 2 at 1.94 Å) [TeO₆ octahedron]", "O1, O2 and O3": "1 Te at 1.92 to 1.94 Å, 1 Mg at 2.06 to 2.09 Å and 4 Li at 2.07 to 2.30 Å"}, "shortest_distances_of_other_pairs_Å": {"Li–Li": 2.86, "Li–Mg": 2.95}, "lowest_mixture_of_other_formulas": [{"formula": "Li4TeO5", "space_group": "P-1", "share_of_atoms": 0.833, "formation_energy_eV_per_atom": -1.907, "structure_is_from": "the Materials Project"}, {"formula": "MgO", "space_group": "Fm-3m", "share_of_atoms": 0.167, "formation_energy_eV_per_atom": -2.973, "structure_is_from": "the Materials Project"}], "energy_above_that_mixture_meV_per_atom": -30}, "structure": {"cell": {"a": 5.16, "b": 8.888, "c": 5.129, "beta": 110.13}, "sites": [["Li", "2a", 0, 0, 0], ["Li", "2a", 0, 0.3222, 0], ["Li", "2a", 0, 0.6575, 0], ["Li", "2b", 0, 0.16, 0.5], ["Mg", "2b", 0, 0.8276, 0.5], ["Te", "2b", 0, 0.4935, 0.5], ["O", "4c", 0.2242, 0.6504, 0.7333], ["O", "4c", 0.2312, 0.4902, 0.2751], ["O", "4c", 0.2381, 0.342, 0.7323]], "relaxed_in": "r²SCAN", "before_relaxation": {"source": "a calculated one from the Open Quantum Materials Database", "space_group": "C2", "cell": {"a": 5.155, "b": 8.877, "c": 5.116, "beta": 110.17}, "sites": [["Li", "2a", 0, 0, 0], ["Li", "2a", 0, 0.3214, 0], ["Li", "2a", 0, 0.6611, 0], ["Li", "2b", 0, 0.1606, 0.5], ["Mg", "2b", 0, 0.8281, 0.5], ["Te", "2b", 0, 0.494, 0.5], ["O", "4c", 0.2268, 0.6524, 0.7357], ["O", "4c", 0.2332, 0.4907, 0.2725], ["O", "4c", 0.2402, 0.3408, 0.7352]]}}, "notes_on_the_results": {"notes": ["Through their 6 O, Li1 to Li3 each share edges with 8 Li, 2 Mg and 2 Te, and corners with 2 Li (Li–O–Li 170 to 172°), 2 Mg and 2 Te. Through its 6 O, Li4 shares edges with 6 Li, 3 Mg and 3 Te, and corners with 6 Li (Li–O–Li 170 to 172°). Through its 6 O, Mg shares edges with 9 Li and 3 Te, and corners with 6 Li. Through its 6 O, Te shares edges with 9 Li and 3 Mg, and corners with 6 Li.", "The relaxed crystal is itself among the listed phases, one from OQMD.", "No moments survive from a start with parallel spins.", "The band gap is indirect, from the zone-boundary point k = (0, 1, 0) to Γ. The least direct gap lies at Γ. Here k is in the reciprocal axes of the conventional cell."]}, "run_times": {"relaxation_and_ground_state": ["The learned potential PET-MAD, first guess at the structure, which DFT may not use (12 atoms): 13 s on 4 vCPUs (AMD EPYC).", "r²SCAN single point, 3 runs (12 atoms): from 9 s (4×4×4 k-mesh) to 33 s (392 k-points) on 4 vCPUs (Intel Xeon), summing to 72 s.", "r²SCAN relaxation (12 atoms, 100 k-points, 6 steps): 19 s on 4 vCPUs (Intel Xeon).", "r²SCAN single point with band energies (12 atoms, 100 k-points, bands at 151 k-points): 8 s on 16 vCPUs (Intel Xeon).", "r²SCAN single point with band energies (12 atoms, 100 k-points, bands at 10 k-points): 17 s on 4 vCPUs (Intel Xeon).", "r²SCAN+SOC single point with band energies (12 atoms, 4×4×4 k-mesh, bands at 12 k-points): 10 s on 16 vCPUs (Intel Xeon).", "Together these used 13 vCPU-minutes."]}}